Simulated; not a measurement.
{"formula": "HfTiIr6", "space_group": "P4/mmm", "property": "plasma frequency and Fermi velocity", "method": {"name": "r²SCAN", "program": "The DFT code and BoltzTraP2 26.3.1", "known_error": "In our tests on 28 metals, its plasma frequencies missed the measured ones by 13% in the median and were mostly too high, most of all in the magnets Fe and FeSn, at 1.7 and 2.6 times the measured."}, "notes": ["BoltzTraP2 interpolated the bands from 1080 irreducible k-points. The sums over the Fermi surface are at 300 K, without spin–orbit coupling. The plasma frequency is Drude's, unscreened. All electrons are taken to have one mean free path λ, which isn't calculated. Correlations that make electrons heavier are left out."], "structure": {"cell": {"a": 5.521, "c": 3.886}, "sites": [["Hf", "1a", 0, 0, 0], ["Ti", "1c", 0.5, 0.5, 0], ["Ir", "2f", 0, 0.5, 0], ["Ir", "4k", 0.2563, 0.2563, 0.5]], "relaxed_in": "r²SCAN", "starting_structure": "a calculated one from the Alexandria database"}, "values": {"plasma_frequency_eV": 5.42, "rms_fermi_velocity_1e5_m_per_s": 4.76, "resistivity_times_mean_free_path_1e-16_ohm_m2": 8.8, "lowest_plasma_frequency_eV": 5.29, "highest_plasma_frequency_eV": 5.67, "resistivity_times_mean_free_path_along_best_axis_1e-16_ohm_m2": 8.12, "resistivity_times_mean_free_path_along_worst_axis_1e-16_ohm_m2": 9.18}, "ground_state": {"method": "r²SCAN", "program": "dft", "energy_above_hull_meV_per_atom": 8, "magnetic_order": "none"}, "notes_on_the_results": {"notes": ["The plasma frequency is 5.29 eV in the ab plane and 5.67 along c, with a root mean square of 5.42. On their own k-mesh, these sums have 0.73 states per eV and atom at the Fermi level.", "The resistivity times λ is 9.18 × 10⁻¹⁶ Ω m² in the ab plane and 8.12 along c, with a harmonic mean of 8.80."]}, "run_times": {"this_property": ["r²SCAN single point with band energies, 2 runs (8 atoms, 350 k-points): 22 s (bands at 70 k-points) and 34 s (bands at 180 k-points) on 4 vCPUs (Intel Xeon).", "r²SCAN single point with band energies, 5 runs (8 atoms, 350 k-points): from 8 s (bands at 320 k-points) to 39 s (bands at 1,080 k-points) on 16 vCPUs, summing to 84 s.", "BoltzTraP2, band interpolation and Boltzmann transport, 4 runs (8 atoms, 9 bands): from 7 s (70 irreducible k-points) to 15 s (1,080 irreducible k-points) on 4 vCPUs (AMD EPYC), summing to 42 s.", "Together these used 29 vCPU-minutes."]}}